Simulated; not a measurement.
{"defect": "Sn in place of Si", "place": "1.2 Å into the amorphous Si₄O₅N₂ from interface 2, Si(001) under Si₄O₅N₂", "stack": "Si₄O₅N₂ on Si(001)", "series": ["an impurity on one Si site of amorphous Si₄O₅N₂ (at atom Si168) in a stack of Si₄O₅N₂ on Si(001), by its element"], "model": "The clean cell has 236 atoms and is 11.5 × 11.5 Å in the plane. It repeats 18 Å of Si and 11 Å of amorphous Si₄O₅N₂, with no vacuum. In the plane the Si has r²SCAN's lattice constant (a = 5.444 Å). The film is one small, fully bonded network of about 2.4 g/cm³, which stands in for the glass. The channel's atoms with one, two and three bonds to O or N number 4, 4 and 1 at interface 1, and 4, 5 and 3 at interface 2. The cell is one of 48 networks that were annealed by switching bonds under a model of springs, with six H atoms on chosen sorts of site. The learned potential PET-MAD relaxed the lowest, and r²SCAN chose among eight for a low energy, a clean gap, a small field in the channel and a usual density. The cell was aged until 47 anneals and pushes with PET-MAD proposed nothing that r²SCAN put 0.01 eV lower. r²SCAN then relaxed its atoms and its period. A real interface has many local structures, and this is only one.", "method": "Plane-wave PAW DFT in our DFT code, with waves that fade out about a cutoff of 510 eV and end at 561, the one k-point (¼, ¼, ¼) and 0.01 eV of Gaussian smearing. The meta-GGA r²SCAN and the screened hybrid HSE06 each relaxed all the atoms, at a fixed lattice. The learned potential PET-MAD, which knows no charge, relaxed 81 starts near this site and proposed 22 forms. Rough neutral single points, and then the relaxed states' orbitals, suggested which charges could be stable with the Fermi level between about -1.6 and 2.7 eV on HSE06's scale below. No charge past ±4 was tried, nor past ±2 in a cell that differs from the clean one only by an O atom or an added H. r²SCAN relaxed the likeliest forms, and some that were built by rule, with the charge +2, 0, −1 or −2. In each charge that it held, it also relaxed any new form among the lowest two that another learned potential found from those forms and 32 or more distortions. That search had two rounds, whose starts and forms are counted together, repeats included. The second had more and other distortions, and handed up to twice as many forms to r²SCAN. HSE06 relaxed the lowest of them and further starts, with the charge 0, −1 or −2. Each charge's lowest state was then solved again, in every functional, with a free spin and a search for lower electronic states. A charge counts only if it stays at the defect. Its periodic images are removed by this study's own solution of Komsa and Pasquarello's model, with a Gaussian charge and a fitted dipole between layers of calculated permittivity, lined up at the far atoms. As a check, HSE06 relaxed each state again in a cell of twice the area, without that search. A layer's band edges are calculated apart, in the same functional on a k-mesh, and lined up by the potential at its inner atoms. They are the bulk material's, and lack a thin layer's confinement, though a monolayer's are those of the lone sheet. A crystal's have r²SCAN's shift from spin–orbit coupling, which nothing else has, and a glass's lie in the tails of its bands. No energy has vibrations or temperature.", "known_errors": "Against 10 measured levels of dangling bonds at Si and SiC under SiO₂, HSE06 was 0.58 eV off on average (28% of the gap). That failed our check, as it did no better between like cases than predicting no change. On Si its +1/0 levels were on average 0.31 eV too low (28%), and its 0/−1 levels 0.13 eV too high (12%). On SiC those of a C adatom over a second-layer C, which may not be the measured centre, were 2.01 eV too high (62%). Against 46 measured levels of main-group defects in bulk crystals, placed in the middle of such stacks' channels, HSE06 gave a value for 43, and was 0.13 eV off on average (7% of the gap). That missed our marks, but beat predicting no change between like cases. Against 24 measured levels of transition metals placed likewise, HSE06 was 0.18 eV off on average (13% of the gap). That passed our check. Against 9 measured levels in insulators, which are less surely assigned, HSE06 gave a value for 7, and was 0.54 eV off on average (8% of the insulator's calculated gap), mostly too low. That missed our marks, but beat predicting no change between like cases. Against 36 measured valence offsets at insulators, HSE06 was 0.73 eV off on average (36% of their size), mostly too low. That missed our marks, but beat predicting no change between like cases. HSE06's isotropic hyperfine couplings were a median of 22% from 9 measured ones. That missed our marks, but beat predicting no change between like cases. A 4×4 k-mesh moved r²SCAN's formation energies of seven defects by up to 0.03 eV (about 1%) in a stack on Si that is 12 Å wide, and a Si vacancy's by 0.18 eV (about 5%) in one of 11 Å. The search for forms had one round unless the method says two, and it can miss a lower one, above all in a glass. After one round, a harder search put some charge over 0.1 eV lower in r²SCAN in 18 of 70 random defects, by 0.55 eV on average (19% of those formation energies) and up to 1.3. After two, a third round did so in 8 of 50 others, by 0.47 eV on average (23% of those formation energies) and up to 1.0. A state with fewer than two unpaired electrons had our DFT code's light search for lower electronic states, and its standard one lowered none of 180 such states. In 139 defects, VASP's r²SCAN levels on the same structures differed by 0.02 eV on average (0.8% of the first layer's HSE06 gap).", "notes": ["In HSE06 these atoms have left their sites in the clean stack, by up to 3.2 Å: in charge 0 and −2, O201. The energies and levels of such a charge include that rearrangement.", "The defect may have further levels in its own layer's wider gap, since a charge whose orbital lies in the bands of Si can't be kept on it here.", "At a level outside the gap of Si, one of the two charges would in time give its carrier to those bands. It stays at the defect here, since this thin cell's gap is wider or its own atoms hold it."], "conventions": "Edges, levels and orbitals count from each functional's own valence edge of Si, where that layer comes nearest to the defect. A formation energy has the Fermi level there, and exchanges atoms with grey Sn and Si. A solid element has its r²SCAN structure, a dense k-mesh, and no spin unless it's Cr, Mn, Fe, Co or Ni. A hybrid's energy for a metal is a doubtful zero, as the program often warned there of an unstable state, and its search lowered Co and Ni by 0.1 to 0.3 eV an atom. Atoms keep their numbers in the clean stack. The near atoms' places count from the defect's centre, with z across the layers. Each is at its periodic image nearest that, so a bond may cross the cell's edge. An IAO charge is an atom's charge in our DFT code's intrinsic atomic orbitals. A distortion includes any shift of whole layers against each other, which so small a cell can exaggerate.", "band_edges_eV": {"r²SCAN": {"Si": {"valence": 0.0, "conduction": 0.76}, "amorphous Si₄O₅N₂": {"valence": -1.85, "conduction": 3.19}}, "G₀W₀ from HSE06, in the bulk crystal, on HSE06's scale, with no like correction to the defect's levels": {"known_error": "G₀W₀'s edges aren't shown to be better than the hybrids'. It has no vertex terms or vibrations, its gap of Si is 1.41 eV, or 26% over the 1.12 measured at room temperature, and a start from r²SCAN made seven crystals' gaps 6 to 15% narrower.", "Si": {"valence": -0.55, "conduction": 0.86}}}, "lowest held charges as the Fermi level rises through the gap of Si": {"r²SCAN": ["0"]}, "charge_transition_levels": [{"charges": "0/−1", "against Si": {"over the conduction edge": ["HSE06", "HISS", "TASK", "r²SCAN"]}}, {"charges": "0/−2", "eV": {"r²SCAN": 1.57}, "against Si": {"over the conduction edge": ["HSE06", "HISS", "TASK", "r²SCAN"]}}, {"charges": "−1/−2", "against Si": {"in the gap": ["HSE06", "HISS", "TASK", "r²SCAN"]}}], "charge_states": [{"charge": "0", "formation_energy_eV": {"r²SCAN": 3.33}, "higher_forms_without_the_electronic_search": {"r²SCAN": [{"eV_higher": 0.37, "net_spin_moment_mu_B": 0, "new_bonds_angstrom": {"Si1–Sn237": 2.58, "Si7–O225": 1.62, "Si17–O225": 1.66, "N133–Sn237": 2.06, "O201–Sn237": 1.96, "O210–Sn237": 1.97}, "broken_bonds_angstrom": {"Si1–O225": 3.89, "Si7–Si17": 3.05}}, {"eV_higher": 0.58, "net_spin_moment_mu_B": 0, "new_bonds_angstrom": {"Si1–O201": 1.62, "Si1–Sn237": 2.54, "Si7–Sn237": 2.71, "Si11–O201": 1.64, "Si13–O225": 1.68, "N133–Sn237": 2.06, "O210–Sn237": 1.98}, "broken_bonds_angstrom": {"Si1–Si11": 3.13, "Si1–Si13": 2.94, "Si7–O201": 4.21}}, {"eV_higher": 0.96, "net_spin_moment_mu_B": 0, "new_bonds_angstrom": {"Si1–Sn237": 2.5, "Si13–O225": 1.65, "N133–Sn237": 2.03, "O201–Sn237": 1.94, "O210–Sn237": 1.95}, "broken_bonds_angstrom": {"Si1–Si13": 3.1}}, {"eV_higher": 1.21, "net_spin_moment_mu_B": 0, "new_bonds_angstrom": {"Si1–Sn237": 2.57, "Si2–O201": 1.63, "Si7–Sn237": 2.7, "Si11–O201": 1.66, "Si13–O225": 1.66, "N133–Sn237": 2.06, "O210–Sn237": 1.99}, "broken_bonds_angstrom": {"Si1–Si13": 2.99, "Si2–Si11": 2.97, "Si7–O201": 4.58}}, {"eV_higher": 1.77, "net_spin_moment_mu_B": 0, "new_bonds_angstrom": {"N133–Sn237": 1.99, "O201–Sn237": 1.91, "O210–Sn237": 1.92, "O225–Sn237": 1.93}}, {"eV_higher": 1.84, "net_spin_moment_mu_B": 0, "new_bonds_angstrom": {"N133–Sn237": 1.98, "O201–Sn237": 1.91, "O210–Sn237": 1.91, "O225–Sn237": 1.92}}]}}, {"charge": "−1", "formation_energy_eV": {"r²SCAN": 5.97}}, {"charge": "−2", "formation_energy_eV": {"r²SCAN": 6.47}, "higher_forms_without_the_electronic_search": {"r²SCAN": [{"eV_higher": 0.88, "net_spin_moment_mu_B": 0, "new_bonds_angstrom": {"N133–Sn237": 2.2, "O201–Sn237": 2.18, "O210–Sn237": 2.22, "O225–Sn237": 2.07}}]}}], "charges_tried_and_not_held": {"r²SCAN": {"+2": "a hole lay in the stack's own filled states, wholly or in part"}}, "agreement_of_the_functionals": {"formation_energies_of_one_sign": "3 of 3"}, "run_times": ["r²SCAN relaxation in our DFT code, 29 runs (236 atoms): 60 to 563 s each on 16 vCPUs (AMD EPYC, AMD EPYC 9755, Intel Xeon, Intel Xeon 6975P-C).", "search of the defect's forms with the learned potential PET-MAD, 2 runs (236 atoms): 196 to 902 s each on 16 vCPUs (AMD EPYC, Intel Xeon).", "r²SCAN single point with a search for lower states in our DFT code, 5 runs (236 atoms): 93 to 531 s each on 16 vCPUs (AMD EPYC, Intel Xeon).", "r²SCAN rough single points on the proposed forms in our DFT code, 6 runs (236 atoms): 69 to 433 s each on 16 vCPUs (AMD EPYC, Intel Xeon).", "relaxations with a learned potential, and not DFT, 6 runs (236 atoms): 6 to 14 s each on one shared H100.", "HSE06 relaxation in our DFT code, 5 runs (236 atoms): 245 to 1,153 s each on 16 vCPUs (AMD EPYC, Intel Xeon, Intel Xeon 6975P-C).", "HSE06 single point with a search for lower states in our DFT code (236 atoms): 29 s on one H200.", "HSE06 single point with a search for lower states in our DFT code, 5 runs (236 atoms): 34 to 77 s each on one H100.", "HISS single point with a search for lower states in our DFT code, 3 runs (236 atoms): 49 to 78 s each on one H100.", "HISS single point with a search for lower states in our DFT code (236 atoms): 48 s on one H200.", "TASK single point with a search for lower states in our DFT code, 3 runs (236 atoms): 11 to 27 s each on one H100.", "TASK single point with a search for lower states in our DFT code (236 atoms): 90 s on 16 vCPUs (AMD EPYC).", "r²SCAN relaxation in our DFT code (236 atoms): 13 s on one H100.", "HSE06 relaxation in our DFT code (472 atoms): 36 s on one H200.", "HSE06 relaxation in our DFT code, 3 runs (472 atoms): 41 to 67 s each on one H100."]}